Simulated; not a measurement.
{"formula": "La4Mg3Zn", "space_group": "P4/mmm", "property": "plasma frequency and Fermi velocity", "method": {"name": "r²SCAN", "program": "The DFT code and BoltzTraP2 26.3.1", "known_error": "In our tests on 28 metals, its plasma frequencies missed the measured ones by 13% in the median and were mostly too high, most of all in the magnets Fe and FeSn, at 1.7 and 2.6 times the measured."}, "notes": ["BoltzTraP2 interpolated the bands from 225 irreducible k-points. The sums over the Fermi surface are at 300 K, without spin–orbit coupling. The plasma frequency is Drude's, unscreened. All electrons are taken to have one mean free path λ, which isn't calculated. Correlations that make electrons heavier are left out."], "values": {"plasma_frequency_eV": 2.75, "rms_fermi_velocity_1e5_m_per_s": 2.87, "resistivity_times_mean_free_path_1e-16_ohm_m2": 21.7, "lowest_plasma_frequency_eV": 2.35, "highest_plasma_frequency_eV": 2.92, "resistivity_times_mean_free_path_along_best_axis_1e-16_ohm_m2": 20.3, "resistivity_times_mean_free_path_along_worst_axis_1e-16_ohm_m2": 25.4}, "structure": {"cell": {"a": 3.892, "c": 15.907}, "sites": [["La", "2g", 0, 0, 0.1278], ["La", "2g", 0, 0, 0.3919], ["Mg", "1c", 0.5, 0.5, 0], ["Mg", "2h", 0.5, 0.5, 0.2569], ["Zn", "1d", 0.5, 0.5, 0.5]], "relaxed_in": "r²SCAN", "starting_structure": "a calculated one from the Alexandria database"}, "ground_state": {"method": "r²SCAN", "program": "dft", "energy_above_hull_meV_per_atom": 4, "magnetic_order": "none"}, "notes_on_the_results": {"notes": ["The plasma frequency is 2.92 eV in the ab plane and 2.35 along c, with a root mean square of 2.75. On their own k-mesh, these sums have 1.06 states per eV and atom at the Fermi level.", "The resistivity times λ is 20.3 × 10⁻¹⁶ Ω m² in the ab plane and 25.4 along c, with a harmonic mean of 21.7."]}, "run_times": {"this_property": ["r²SCAN single point with band energies, 2 runs (8 atoms, 196 k-points): 23 s (bands at 44 k-points) and 25 s (bands at 98 k-points) on 4 vCPUs (AMD EPYC).", "r²SCAN single point with band energies, 3 runs (8 atoms, 196 k-points): from 9 s (bands at 225 k-points) to 17 s (bands at 320 k-points) on 16 vCPUs (AMD EPYC), summing to 40 s.", "BoltzTraP2, band interpolation and Boltzmann transport, 3 runs (8 atoms, 9 bands): from 3 s (98 irreducible k-points) to 4 s (225 irreducible k-points) on 4 vCPUs (AMD EPYC), summing to 11 s.", "Together these used 15 vCPU-minutes."]}}